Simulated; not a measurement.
{"formula": "SrCu2S2", "space_group": "Pnma", "property": "band gap", "method": {"name": "HSE06, without phonons or spin–orbit coupling, but for the values that name the coupling", "program": "our DFT code", "known_error": "In our tests on 80 compounds of Cu or Ag, HSE06 missed the measured gap by 0.35 eV on average, and was usually too narrow."}, "structure": {"cell": {"a": 9.212, "b": 3.893, "c": 10.034}, "sites": [["Sr", "4c", 0.249, 0.25, 0.1843], ["Cu", "4c", 0.0536, 0.25, 0.9005], ["Cu", "4c", 0.0757, 0.25, 0.4557], ["S", "4c", 0.3298, 0.25, 0.4692], ["S", "4c", 0.4812, 0.25, 0.8228]], "relaxed_in": "r²SCAN", "starting_structure": "a calculated one from the Open Quantum Materials Database"}, "values": {"band_gap_eV": 1.98, "gap_type": "direct", "valence_top_at": "Γ", "conduction_bottom_at": "Γ", "least_direct_gap_eV": 1.98, "band_gap_with_spin_orbit_eV": 1.98}, "ground_state": {"method": "r²SCAN", "program": "our DFT code", "energy_above_hull_meV_per_atom": 12, "band_gap_eV": 1.19, "magnetic_order": "none"}, "notes_on_the_results": {"notes": ["Spin–orbit coupling doesn't change the gap in r²SCAN on this structure, and so is taken not to change HSE06's.", "The remaining notes are on the crystal's structure and ground state.", "An estimate puts this formula's other structure higher. It rests on a stored DFT result in VASP's r²SCAN+rVV10, shifted by a fit to the scale of our DFT code's r²SCAN. Only the shift depends on a structure that a learned potential relaxed."]}, "run_times": {"this_property": ["Our DFT code, HSE06 single point with band energies (20 atoms, 63 k-points, bands at 3 k-points): 74 s on 16 vCPUs (AMD EPYC).", "Our DFT code, r²SCAN+SOC single point with band energies (20 atoms, 36 k-points, with a search for the band edges over many further k-points): 25 s on 16 vCPUs (AMD EPYC).", "Together these used 26 vCPU-minutes.", "Of these, the runs added for a study of the band edges with spin–orbit coupling (methods run: r²SCAN+SOC) used 6.7 vCPU-minutes.", "A calculation may also rest on runs that weren't added for it."]}}